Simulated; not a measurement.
{"formula": "Mn2TiSnO6", "space_group": "R3", "property": "magnetic ground state among collinear orders", "method": {"name": "r²SCAN+U (U = 1.7 eV on Mn and 1.4 eV on Ti)", "program": "dft", "known_error": "On oxides and halides with a U in our tests, it told rightly whether a magnet has a net moment or is an antiferromagnet in 158 of 184, missed measured ordered moments by 0.3 μB on average, and gave an order to 10 of 11 that really have none. Its competing phases and elements may have used one too. Put on one zero, their energies agreed within 0.13 meV per atom in nine of ten, but about one magnetic run in fifty ended in another state."}, "notes": ["The moments are spins alone, and a site's is that within a sphere whose radius is about 0.4 of its atom's shortest bond.", "A label such as Mn1 counts that element's sites, in the structure's order.", "The values with spin–orbit coupling rest on a further run, with no atom moved and the spins started along c. All the others leave it out.", "In our tests on oxides of divalent Mn or Ni, the gap in r²SCAN with a U was mostly too narrow, by up to 1.8 eV."], "caution": "Some of these results are doubtful; see the notes after them.", "structure": {"cell": {"a": 5.305, "c": 13.85}, "sites": [["Mn", "3a", 0, 0, 0], ["Mn", "3a", 0, 0, 0.4954], ["Ti", "3a", 0, 0, 0.219], ["Sn", "3a", 0, 0, 0.7173], ["O", "9b", 0.0514, 0.7131, 0.2862], ["O", "9b", 0.058, 0.3586, 0.7883]], "relaxed_in": "r²SCAN+U (U = 1.7 eV on Mn and 1.4 eV on Ti)", "starting_structure": "a calculated one from the Alexandria database"}, "values": {"magnetic_order": "ferrimagnetic", "kind_of_order_is_decided_in_this_method": true, "net_moment_μB_per_formula_unit": 0.0, "site_moments_μB": {"Mn1": 4.19, "Mn2": -4.15, "Ti": 0.03}, "with_spin_orbit": {"sizes_of_spin_moments_μB": {"Mn": 4.17}}, "without_it_on_the_same_k_points": {"sizes_of_spin_moments_μB": {"Mn": 4.17}}, "list_of_orders": [{"order": "the ground state's order (spins opposed in all of the Mn1–Mn2 pairs at 3.80 Å and all at 3.87 Å)", "energy_meV_per_magnetic_atom": -17.6}, {"order": "spins opposed in 2/3 of the Mn1–Mn2 pairs at 3.80 Å and 2/3 at 3.87 Å", "energy_meV_per_magnetic_atom": -15.7}, {"order": "spins opposed in all of the Mn1–Mn2 pairs at 3.80 Å and none at 3.87 Å", "energy_meV_per_magnetic_atom": -14.6}, {"order": "spins opposed in none of the Mn1–Mn2 pairs at 3.80 Å and all at 3.87 Å", "energy_meV_per_magnetic_atom": -12.1}, {"order": "parallel spins", "energy_meV_per_magnetic_atom": 0}]}, "ground_state": {"method": "r²SCAN+U", "program": "dft", "energy_above_hull_meV_per_atom": 39}, "notes_on_the_results": {"notes": ["By their coarse meshes of k-points, the list's energies can be several meV off.", "Its opposed Mn moments are equal, as in an antiferromagnet, and it counts as ferrimagnetic only because no symmetry relates their sites. Spins are opposed in all of the Mn1–Mn2 pairs at 3.80 Å and in all at 3.87 Å.", "This is the lowest state found from eight collinear starts. The list's distances and energies, per Mn, are from rougher runs with fewer k-points, on the structure relaxed from parallel spins. With the full k-points, and relaxed only where that promised a gain, this state lies 17.6 meV per Mn below parallel spins. Relaxing this order promised next to no gain, so its structure is the one to which the parallel start relaxed. The list leaves out further states, from −12.0 up."]}}